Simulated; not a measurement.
{"formula": "TiCrAg", "space_group": "P4/nmm", "property": "magnetic moments under pressure", "method": {"name": "r²SCAN, from cells of slightly less and more volume with the shape and atoms relaxed, at 0 K", "program": "dft", "known_error": "In our tests of r²SCAN on three strongly magnetic metals, the net moment's fall with pressure was within 12% of the measured one in two of them, but three times too small in YFe₂, and in 29 crystals whose d ln m/d ln V was 1 or more, another meta-GGA found no magnetic order in half, and typically differed by a factor of two in the rest."}, "notes": ["r²SCAN can give V, Cr or Mn moments that are too large, or that the real metal lacks, and may then make it far too soft. In one test, on ten metals in which a third or more of the atoms were of those elements and had at least 1 μB, three bulk moduli were 24 to 43% below the measured ones, and the rest within 18%.", "The remaining notes are on the crystal's structure and ground state.", "r²SCAN puts the magnetic metals Cr, Fe and Co too low in energy beside many of their compounds, so one that has been made can seem unstable, most of all where that element is among its competing phases.", "r²SCAN can give a metal moments that are too large, or that the real one lacks, and can choose the wrong order."], "values": {"log_moment_slope_with_log_volume": 2.01, "hydrostatic_bulk_modulus_GPa": 108}, "structure": {"origin_choice": 2, "cell": {"a": 2.924, "c": 11.03}, "sites": [["Ti", "2c", 0.25, 0.25, 0.2195], ["Cr", "2c", 0.25, 0.25, 0.9361], ["Ag", "2c", 0.25, 0.25, 0.5929]], "relaxed_in": "r²SCAN", "starting_structure": "a calculated one from the Alexandria database"}, "ground_state": {"method": "r²SCAN", "program": "dft", "energy_above_hull_meV_per_atom": 46, "magnetic_order": "antiferromagnetic"}, "notes_on_the_results": {"notes": ["With 2% less and more volume (steps of 0.02 in ln V), and the shape and atoms relaxed, in the same magnetic order, the pressure changes by +2.26 and −2.04 GPa, which is a bulk modulus of 108 GPa. Each 1% of volume changes a by 0.27% and c by 0.46%.", "The integral of the spin density's size, which is 1.10 μB per atom, changes by −4.06% when squeezed and by +3.99% when stretched, so d ln m/d ln V is 2.01."]}, "run_times": {"this_property": ["r²SCAN relaxation in a fixed cell, 7 runs (6 atoms, 864 k-points, spin-polarised): from 13 s (2 steps) to 34 s (3 steps) on 16 vCPUs, summing to 3.1 min."]}}